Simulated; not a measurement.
{"formula": "BaAg2RuF8", "space_group": "P2/m", "property": "a calculation that gave no result", "of": {"calculation": "magnetocrystalline anisotropy", "settings": {"functional": "r2SCAN", "self-consistent": false}}, "method": {"name": "magnetocrystalline anisotropy, for the crystal as relaxed in r²SCAN", "program": "dft"}, "notes": ["The remaining notes are on the crystal's structure and ground state.", "r²SCAN can choose the wrong magnetic order, or give one to a crystal that really has none."], "caution": "The crystal's structure or ground state is in some doubt; see the notes after the results.", "structure": {"cell": {"a": 4.468, "b": 7.69, "c": 5.519, "beta": 95.63}, "sites": [["Ag", "2i", 0, 0.253, 0], ["Ba", "1g", 0.5, 0, 0.5], ["Ru", "1h", 0.5, 0.5, 0.5], ["F", "2m", 0.0216, 0, 0.7555], ["F", "2n", 0.1402, 0.5, 0.2875], ["F", "4o", 0.3828, 0.3112, 0.7094]], "relaxed_in": "r²SCAN", "starting_structure": "a calculated one from the Alexandria database"}, "ground_state": {"method": "r²SCAN", "program": "dft", "energy_above_hull_meV_per_atom": 63, "magnetic_order": "antiferromagnetic", "kind_of_order_is_decided_in_this_method": false}, "notes_on_the_results": {"notes": ["The anisotropy is not settled, since second variation couldn't be solved, and self-consistent runs alone aren't made for an order of so low a symmetry. The finest k-mesh has 45 points, with a smearing of 0.05 eV.", "The remaining notes are on the crystal's structure and ground state.", "The magnetic order is undecided, since the lowest states are too close to rank with confidence.", "The gap depends on the order: in r²SCAN and on the same k-points, another state, with a net moment of 2.0 μB per formula unit, has a gap that is 0.18 eV narrower.", "Without a U, the gap in r²SCAN of a compound with moments on an open d shell can be several times too narrow.", "The ground state leaves out spin–orbit coupling, which is strong on Ru, and can change or remove the moments, and with them the order and any gap."]}, "run_times": {"this_calculation": ["r²SCAN single point with force-theorem magnetic anisotropy, stopped by an error (24 atoms, 45 k-points, spin-polarised): 55 s on 16 vCPUs (AMD EPYC).", "r²SCAN single point (24 atoms, 45 k-points, spin-polarised): 24 s on 16 vCPUs (AMD EPYC).", "pymatgen, Ewald sums of magnetic dipoles: 1 s on 4 vCPUs (Intel Xeon).", "Together these used 21 vCPU-minutes."]}}